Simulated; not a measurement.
{"formula": "V2O3F2", "space_group": "P-1", "property": "refractive index and optical absorption", "method": {"name": "r²SCAN+U by independent particles, moved to HSE06's gap, without excitons, local fields, phonons or spin–orbit coupling", "program": "dft", "known_error": "We have no test on magnets, and in our tests on 54 other crystals with direct gaps over 1.2 eV, it missed the refractive index measured below the gap by 3% on average."}, "notes": ["HSE06 can hold up moments and open a false gap in a compound that is really a metal, as many with one d electron or a mixed valence are.", "The onsets share the error of HSE06's gap. In our tests on seven magnetic oxides of Ti or V, HSE06's gap was 0.9 to 2.2 eV wider than the measured one.", "Coordinates of k are in the reciprocal axes of the conventional cell.", "The remaining notes are on the crystal's structure and ground state.", "r²SCAN+U can choose the wrong magnetic order, or give one to a crystal that really has none.", "A U can give moments to a compound with one d electron that really has none, as it does the metal SrVO₃, and VO₂, whose ions really pair."], "caution": "Some of these results are doubtful; see the notes after them.", "structure": {"cell": {"a": 4.717, "b": 5.377, "c": 6.569, "alpha": 103.1, "beta": 111.49, "gamma": 90.98}, "sites": [["V", "2i", 0.0954, 0.2179, 0.1808], ["V", "2i", 0.3432, 0.3136, 0.7814], ["O", "2i", 0.0304, 0.4656, 0.7068], ["O", "2i", 0.2106, 0.8669, 0.0773], ["O", "2i", 0.3732, 0.3784, 0.0944], ["F", "2i", 0.1722, 0.9639, 0.7035], ["F", "2i", 0.3885, 0.2403, 0.4878]], "relaxed_in": "r²SCAN+U (U = 1 eV on V)", "starting_structure": "a calculated one from the Materials Project"}, "values": {"refractive_index_at_long_wavelengths": 2.28, "electronic_permittivity": 5.18, "refractive_index_at_589_nm": 2.52, "refractive_index_at_589_nm_by_polarisation": {"at 15° from c": 2.33, "at 33° from b": 2.5, "at 25° from a": 2.73}, "birefringence_at_long_wavelengths": 0.298, "birefringence_at_589_nm": 0.399, "abbe_number": null, "onset_of_direct_absorption_at_1_per_μm_eV": 2.31, "onset_above_band_gap_eV": 0.12, "onset_of_direct_absorption_at_10_per_μm_eV": 2.65, "direct_absorption_at_589_nm_per_μm": 0, "efficiency_of_an_ideal_solar_cell_0.5_μm_thick_by_direct_absorption_percent": 15.3}, "ground_state": {"method": "r²SCAN+U", "program": "dft", "energy_above_hull_meV_per_atom": 45, "magnetic_order": "ferromagnetic"}, "notes_on_the_results": {"notes": ["Every transition is moved up by 1.49 eV, which makes the least direct gap 2.31 eV, as in HSE06. The band gap in HSE06 is 2.19 eV, and without phonons nothing is absorbed between the two.", "The transition across r²SCAN+U's least direct gap, at a point near k = (0.17, 0.28, −0.2), is weak: its Kane energy 2|p|²/m is 0.03 eV, as a mean over polarisations. The first transition at that point whose mean Kane energy is 1 eV or more lies 2.97 eV higher.", "Some polarisation reaches 1 per μm at 2.31 eV, and at 2.41 eV all of them do, a spread of 0.11 eV. The first polarisation lies at 31° from a and the last at 39° from c, 88° apart.", "Up to 9 eV, the mean ε₂, smoothed by 0.1 eV, has peaks of 3.5 at 3.3 eV and 5.2 at 6.4 eV.", "The mean index rises by 0.2712 from 656 to 486 nm, for an Abbe number of 5.6, which doesn't count, since the crystal absorbs at or near those wavelengths.", "Sunlight (AM1.5G) offers 10.8 mA/cm² above the band gap of 2.19 eV, of which a film 500 nm thick on a mirror, with no reflection at its front, absorbs 8.8 by direct transitions. With only the radiative loss of a perfect absorber with that gap, a film's efficiency would be 15.3%. That is as uncertain as the absorption near the edge.", "The shift exceeds the gap that it corrects, so the strength of the absorption near the edge is uncertain. Where that absorption is strong, the index is uncertain too, even at long wavelengths. In a magnet one shift for all transitions is crude, and those within an ion's own shell, which colour many such crystals, are missing."]}, "run_times": {"this_property": ["HSE06 single point with band energies (14 atoms, 48 k-points, bands at 8 k-points, spin-polarised): 52 s on 16 vCPUs (AMD EPYC).", "r²SCAN+U single point with independent-particle optics (14 atoms, 288 k-points, 116 bands, k·p interpolation between the k-points, spin-polarised): 65 s on 16 vCPUs (AMD EPYC).", "r²SCAN+U single point with independent-particle optics (14 atoms, 288 k-points, 1 k-point for the optics, 38 empty bands, spin-polarised): 59 s on 16 vCPUs (AMD EPYC).", "Together these used 47 vCPU-minutes."]}}